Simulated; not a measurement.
{"formula": "Y4IrSe2S", "space_group": "Imma", "property": "electric field gradients and quadrupole couplings", "method": {"name": "r²SCAN", "program": "dft", "known_error": "These runs use's own PAW data, which differ from the ground state's."}, "notes": ["The gradients are for atoms at rest. Vzz is the tensor's principal value of largest size. A coupling is the size of eQVzz/h, for the isotope's tabulated quadrupole moment Q (Stone, IAEA, INDC(NDS)-0833, 2021). A site's number counts its element's sites in the structure's order.", "Spin–orbit coupling is left out, which can move the gradients at and beside Ir. In our tests it moved some heavy elements' by next to nothing, and Bi's in Bi₂Se₃ by over half."], "caution": "Some of these results are doubtful; see the notes after them.", "structure": {"cell": {"a": 8.002, "b": 8.201, "c": 11.595}, "sites": [["Y", "8h", 0, 0.0239, 0.2531], ["Y", "8i", 0.2421, 0.25, 0.4908], ["Ir", "4c", 0.25, 0.25, 0.25], ["Se", "4a", 0, 0, 0], ["Se", "4d", 0.25, 0.25, 0.75], ["S", "4b", 0, 0, 0.5]], "relaxed_in": "r²SCAN", "starting_structure": "a calculated one from the Alexandria database"}, "values": {"sites": {"Y1": {"Vzz_1e21_V_per_m2": 2.51, "asymmetry": 0.61}, "Y2": {"Vzz_1e21_V_per_m2": -4.19, "asymmetry": 0.19}, "Ir": {"Vzz_1e21_V_per_m2": -26.9, "asymmetry": 0.04, "Vzz_axis": "towards a neighbouring Y", "isotope": "191Ir", "quadrupole_coupling_size_MHz": 530, "highest_NQR_line_MHz": 265}, "Se1": {"Vzz_1e21_V_per_m2": -2.62, "asymmetry": 0.1}, "Se2": {"Vzz_1e21_V_per_m2": -2.88, "asymmetry": 0.82}, "S": {"Vzz_1e21_V_per_m2": 1.4, "asymmetry": 0.83, "isotope": "33S", "quadrupole_coupling_size_MHz": 2.35, "highest_NQR_line_MHz": 1.3}}}, "ground_state": {"method": "r²SCAN", "program": "dft", "energy_above_hull_meV_per_atom": 26, "magnetic_order": "none"}, "notes_on_the_results": {"notes": ["At Ir, a coarser mesh of k-points changes the gradient by 6%.", "Among the atoms of Ir, Vzz lies along 2 different directions.", "By Löwdin's projections in the DFT code, Ir's d orbitals hold 8.19 electrons, and dxy + dx²−y² − (dxz + dyz)/2 − dz² is +0.07, with z along the axis of Vzz. These counts move charge from anions to cations, so they compare only between sites with like neighbours, and to about 0.03 electron. A positive imbalance makes Vzz more positive, but uneven p orbitals, which aren't counted, often outweigh it.", "The gradient at Ir is less sure than the known error says.", "At Y1, Y2, Se1, Se2 and S, a coarser mesh of k-points may change the gradient by up to a quarter, or by 0.04 × 10²¹ V/m² where it is small.", "Where the asymmetry is near 1, Vzz's sign and axis say little."]}, "run_times": {"this_property": ["r²SCAN single point with electric field gradients (16 atoms, 8×8×8 k-mesh): 96 s on 4 vCPUs (Intel Xeon).", "r²SCAN single point with electric field gradients on a coarser k-mesh as a check (16 atoms, 6×6×6 k-mesh): 93 s on 4 vCPUs (Intel Xeon).", "r²SCAN single point (16 atoms, 6×6×6 k-mesh): 28 s on 16 vCPUs (AMD EPYC).", "Together these used 20 vCPU-minutes."]}}